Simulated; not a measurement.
{"material": "amorphous Zn₅₁In₃₄Si₁₅ oxide", "family": "amorphous oxide semiconductors", "design": {"base": "Zn", "second": "Si", "second_percent": 15, "third": "In", "third_percent": 34, "fourth": null, "fourth_percent": 0}, "nominal_atomic_percent": {"In": 14.66, "O": 56.9, "Si": 6.47, "Zn": 21.98}, "method": "One cell of this glass, which learned potentials quenched from the melt and DFT then relaxed. One cell's values scatter about the glass's. Springs kept the hot anions from pairing. So fast a quench leaves more disorder than a real glass has, and the composition may really crystallise or unmix. VASP then calculated the cells in r²SCAN+rVV10 at one k-point, without spin. A cell counts as relaxed if no force is over 0.15 eV/Å. A learned potential proposes how the ions follow a strain or a field, and directions in which it slides are pinned. That can leave one cell's modulus a fifth too high. The moduli are Voigt's averages, an upper bound. Neighbours are counted within 1.32 times the cation's usual distance to its three nearest anions, and their means are over the cations. The mean bond length averages each kind of bond's median. The formation energy is from the elements' crystals and molecules, whose runs had their own cutoff and k-meshes, with no correction. The electrons' responses are plain r²SCAN's. ε∞ is from our DFT code, by perturbation theory on a 3×3×3 mesh, with the cells as VASP had relaxed them. The ions' part of κ is VASP's, with Born charges from a finite field at one k-point. The spectrum is VASP's, of independent electrons on a 3×3×3 mesh, with the empty bands raised by HSE06's shift. Tauc's line is fitted where α is 30,000 to 200,000 per cm, and no gap is given where it ends well below the cells' lowest transitions. The index is at 633 nm, from our DFT code's ε∞, with that spectrum's dispersion.", "check_against_measurements": {"summary": "Against measurements on dense films and bulk glasses of oxides and oxynitrides, this method's mean error, and its root-mean-square error in a change, were: density 1% low and 5% (45 cases); Young's modulus 18% low and 21% (29 cases); index 1% high and 3% (34 cases); dielectric constant κ 3% low and 37% (76 cases); Tauc gap 13% low and 23% (31 cases, and 1 with no value). Over amorphous materials of all sorts, they were 1% high and 2% for 50 bond lengths, and 1% high and 13% for 53 coordination numbers. No formation energy or thermal conductivity was compared. Those cases had ε∞ from VASP's finite field at one k-point, so the index and κ with our DFT code's ε∞ haven't been compared with measurements.", "properties": {"density": {"bar": "met", "least_change_taken_as_resolved": "12%"}, "Young's modulus": {"bar": "missed, with an error in a change of 21% (23% among films), against a bar of 11% and 64% for predicting no change", "least_change_taken_as_resolved": "26%"}, "refractive index": {"bar": "missed, with an error in a change of 4.1% among films, against a bar of 3.5% and 19% for predicting no change", "least_change_taken_as_resolved": "7%"}, "dielectric constant κ": {"bar": "missed, with an error in a change of 37% (45% among films), against a bar of 15% and 90% for predicting no change", "least_change_taken_as_resolved": "57%"}, "mean bond length": {"bar": "missed, with an error in a change of 2.7% among films, against a bar of 2% and 22% for predicting no change", "least_change_taken_as_resolved": "4%"}, "mean coordination number": {"bar": "missed, with an error in a change of 13% (15% among films), against a bar of 10% and 69% for predicting no change", "least_change_taken_as_resolved": "17%"}}}, "atoms_in_the_cell": {"In": 14, "O": 57, "Si": 7, "Zn": 22}, "density_g_per_cm3": 5.502, "youngs_modulus_gpa": 90.053, "mean_coordination": 4.605, "mean_bond_length_angstrom": 2.003, "formation_energy_ev_per_atom": -1.92, "static_dielectric_constant": 12.813, "refractive_index": 1.998, "bulk_modulus_gpa": 97.432, "shear_modulus_gpa": 33.453, "electronic_dielectric_constant": 3.824, "hse06_gap_between_levels_at_gamma_ev": 2.502, "failures": [], "structure_from_the_learned_potential": {"cubic_cell_side_angstrom": 10.813, "positions_angstrom": {"In": [[7.928, 5.686, 1.776], [6.951, 2.346, 8.136], [7.062, 5.465, 8.989], [4.771, 10.434, 8.96], [5.103, 0.906, 5.916], [1.616, 8.712, 3.826], [0.759, 10.708, 1.222], [1.498, 6.653, 1.377], [9.762, 10.506, 7.507], [2.144, 8.887, 7.108], [10.683, 3.055, 3.596], [7.902, 0.28, 10.55], [9.254, 8.128, 9.956], [4.782, 1.861, 0.746]], "O": [[8.62, 1.014, 8.644], [0.766, 9.395, 5.644], [9.599, 9.843, 0.363], [9.037, 8.712, 7.978], [3.338, 6.431, 10.436], [6.942, 1.891, 5.941], [9.761, 4.891, 3.682], [8.214, 3.686, 9.061], [1.83, 8.766, 0.739], [6.007, 2.699, 2.332], [8.953, 6.291, 8.818], [5.667, 7.066, 9.367], [9.24, 4.5, 0.831], [2.345, 3.653, 7.475], [8.06, 7.573, 0.827], [10.64, 9.834, 2.945], [0.131, 3.507, 9.664], [2.532, 10.332, 2.795], [3.722, 6.164, 7.74], [6.773, 10.662, 2.114], [1.866, 4.015, 3.533], [8.642, 1.795, 0.937], [2.808, 7.082, 3.04], [0.11, 6.892, 10.633], [0.714, 9.742, 8.795], [7.664, 8.547, 3.4], [0.889, 1.622, 4.73], [0.434, 1.876, 1.956], [3.114, 2.339, 1.955], [4.021, 4.803, 2.077], [0.938, 5.88, 5.401], [3.535, 1.818, 5.142], [4.163, 10.804, 0.113], [3.45, 8.394, 5.527], [3.464, 8.527, 8.86], [9.035, 0.292, 5.662], [3.847, 3.326, 10.15], [0.132, 7.141, 3.17], [4.432, 5.178, 4.709], [5.272, 9.837, 6.838], [5.032, 1.56, 7.922], [1.497, 1.05, 10.258], [8.731, 2.178, 3.936], [6.396, 1.841, 10.242], [5.836, 4.338, 7.674], [6.491, 4.999, 0.224], [5.953, 7.408, 5.807], [5.468, 9.65, 4.317], [9.311, 6.837, 5.383], [5.319, 8.416, 1.956], [9.342, 2.902, 6.409], [6.601, 9.669, 9.809], [0.534, 1.25, 7.716], [2.829, 0.096, 7.95], [1.026, 7.161, 7.874], [6.595, 5.847, 3.314], [1.66, 4.524, 0.989]], "Si": [[8.528, 1.859, 5.516], [5.036, 8.738, 5.66], [2.64, 3.881, 2.121], [10.457, 6.153, 4.412], [1.463, 0.401, 8.784], [6.336, 9.358, 2.929], [4.053, 7.01, 9.087]], "Zn": [[2.587, 5.562, 4.485], [4.729, 6.597, 2.983], [9.157, 8.885, 2.156], [10.1, 5.213, 10.004], [7.584, 3.288, 0.151], [4.133, 3.356, 8.174], [1.947, 3.19, 10.069], [5.394, 4.023, 3.487], [4.549, 4.969, 0.18], [1.44, 8.092, 9.727], [3.573, 9.486, 1.342], [10.627, 0.009, 4.586], [7.517, 7.047, 4.679], [9.924, 7.165, 7.215], [6.283, 8.178, 0.137], [7.561, 1.589, 2.557], [1.821, 5.487, 7.327], [5.1, 5.652, 6.419], [1.883, 2.194, 6.304], [2.553, 1.287, 3.571], [10.297, 2.795, 0.603], [9.882, 2.708, 8.248]]}}, "structure_relaxed_by_dft": {"cubic_cell_side_angstrom": 10.783, "positions_angstrom": {"In": [[7.96, 5.654, 1.815], [6.933, 2.347, 8.11], [7.058, 5.45, 8.977], [4.768, 10.396, 8.935], [5.075, 0.909, 5.894], [1.608, 8.696, 3.815], [0.757, 10.68, 1.214], [1.518, 6.636, 1.367], [9.728, 10.473, 7.458], [2.13, 8.867, 7.088], [10.635, 3.071, 3.558], [7.882, 0.267, 10.508], [9.234, 8.109, 9.927], [4.777, 1.844, 0.747]], "O": [[8.586, 1.004, 8.6], [0.745, 9.38, 5.633], [9.585, 9.818, 0.357], [8.987, 8.697, 7.95], [3.334, 6.417, 10.43], [6.901, 1.911, 5.905], [9.672, 4.904, 3.651], [8.2, 3.675, 9.047], [1.83, 8.752, 0.755], [5.998, 2.68, 2.322], [8.939, 6.278, 8.791], [5.655, 7.034, 9.348], [9.243, 4.468, 0.835], [2.321, 3.635, 7.492], [8.063, 7.536, 0.842], [10.615, 9.81, 2.935], [0.141, 3.501, 9.614], [2.537, 10.308, 2.804], [3.704, 6.136, 7.731], [6.724, 10.627, 2.082], [1.829, 4.025, 3.503], [8.636, 1.765, 0.927], [2.794, 7.064, 3.046], [0.116, 6.881, 10.615], [0.701, 9.716, 8.774], [7.647, 8.526, 3.394], [0.858, 1.648, 4.717], [0.447, 1.873, 1.947], [3.121, 2.332, 1.957], [4.011, 4.798, 2.076], [0.907, 5.836, 5.391], [3.502, 1.822, 5.14], [4.157, 10.767, 0.108], [3.434, 8.368, 5.515], [3.454, 8.506, 8.842], [8.984, 0.305, 5.626], [3.858, 3.316, 10.127], [0.12, 7.128, 3.157], [4.411, 5.143, 4.708], [5.268, 9.809, 6.829], [5.018, 1.547, 7.898], [1.491, 1.062, 10.227], [8.697, 2.203, 3.906], [6.385, 1.829, 10.21], [5.831, 4.324, 7.664], [6.505, 4.995, 0.246], [5.932, 7.378, 5.794], [5.447, 9.622, 4.303], [9.277, 6.831, 5.377], [5.3, 8.367, 1.958], [9.303, 2.919, 6.378], [6.59, 9.615, 9.782], [0.523, 1.246, 7.681], [2.822, 0.094, 7.92], [1.022, 7.148, 7.853], [6.581, 5.817, 3.313], [1.663, 4.511, 0.956]], "Si": [[8.487, 1.876, 5.484], [5.021, 8.713, 5.651], [2.631, 3.87, 2.103], [10.41, 6.145, 4.398], [1.455, 0.404, 8.754], [6.315, 9.324, 2.918], [4.04, 6.989, 9.072]], "Zn": [[2.572, 5.548, 4.483], [4.718, 6.574, 2.99], [9.15, 8.836, 2.146], [10.097, 5.202, 9.977], [7.577, 3.273, 0.171], [4.127, 3.344, 8.152], [1.959, 3.196, 10.013], [5.406, 4.018, 3.476], [4.567, 4.954, 0.189], [1.446, 8.082, 9.71], [3.58, 9.464, 1.356], [10.586, 0.031, 4.558], [7.493, 7.017, 4.67], [9.9, 7.161, 7.196], [6.274, 8.128, 0.154], [7.549, 1.559, 2.541], [1.8, 5.462, 7.334], [5.084, 5.624, 6.409], [1.861, 2.188, 6.292], [2.521, 1.296, 3.563], [10.285, 2.761, 0.562], [9.857, 2.708, 8.213]]}}, "run_times": ["r²SCAN response to a field in our DFT code, 4 runs (97 to 102 atoms): 27 to 31 s each on one H100."]}